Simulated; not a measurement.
{"series": "In in place of an atom near conductors' faces", "what_changes": "the face and the site", "about": "These values are gathered from the members' own records, and the series may have further members that aren't given here. A pair of members is compared in the methods that have both. The methods disagree on it if two put it in opposite orders, each by more than any stated margin, and it's otherwise too close to tell if one is within that margin. Signs are counted likewise. A percentage is null where the mean size is within the margin. Agreement between methods doesn't show that they're right.", "quantities": [{"quantity": "the formation energy at the inner site, in eV", "methods_and_checks": ["Plane-wave PAW DFT in VASP 6.6.1, with its usual datasets at 450 eV. rev-vdW-DF2 made the structures, from the proposals of the learned potential PET-MAD. RPBE, BEEF-vdW and r²SCAN+rVV10 are single points on those, with all lengths scaled to each one's own lattice. The face is an ideal one, in a small cell with no other defect, and energies are electronic unless they say otherwise. The outer site is that element's outermost, and the inner one the deepest that was calculated on the same sublattice, each with its depth under the face's outermost atoms. B, C, N, O, P, S, the halogens, Ga, As, In and Sb are counted from their hydrides less H2, H from H2, Mn from its free atom, and the rest from their solids. Our check against measurements, mostly quoted ones, had only lone atoms in pure metals, with no halogen and only two on a lattice site. It added the interstitials' zero-point energies. For the deepest H's energy against the enthalpy of solution in the bulk, in 14 cases (H), rev-vdW-DF2 was off by a mean 0.11 eV (24% of their mean size), and by 21% in the changes between them, which met our mark. The first figure is 42% in RPBE, 52% in BEEF-vdW and 23% in r²SCAN+rVV10. For the face's state against the deepest, beside the enthalpy of segregation, in 15 cases (C, S, Si and H), rev-vdW-DF2 was off by a mean 0.29 eV (23% of their mean size), and by 56% in the changes between them, which missed our mark. The first figure is 25% in RPBE, 25% in BEEF-vdW and 30% in r²SCAN+rVV10. Those on a lattice site were off by 0.70 eV (50%) and 0.75 eV (79%), against measurements that we had marked beforehand as weak."], "members": [{"member": "Al at 0.0 and 4.1 Å in CoAl(110)", "note": "The state at 2.1 Å may be a magnet, as its test with spin gave no usable energy.", "rev-vdW-DF2": 0.06, "RPBE": 0.5}, {"member": "Al at 0.0 and 4.2 Å in NiAl(110)"}, {"member": "Al at 0.0 and 4.2 Å in RuAl(110)", "rev-vdW-DF2": -0.05, "r²SCAN+rVV10": 0.04}, {"member": "Al at 0.0 and 4.3 Å in RhAl(110)", "BEEF-vdW": -0.01, "r²SCAN+rVV10": -0.05}, {"member": "Al at 0.0 and 4.7 Å in Al(111)", "rev-vdW-DF2": -1.41, "RPBE": -0.92, "BEEF-vdW": -1.1}, {"member": "Al at 0.0 and 4.7 Å in θ-CuAl₂(001)", "rev-vdW-DF2": -1.45, "RPBE": -1.0, "BEEF-vdW": -1.27, "r²SCAN+rVV10": -1.34}, {"member": "Al at 0.0 and 4.9 Å in Al₃Sc(111)", "rev-vdW-DF2": -1.7, "BEEF-vdW": -1.43, "r²SCAN+rVV10": -1.72}, {"member": "Al at 0.0 and 5.3 Å in Al₃Ta(110)", "rev-vdW-DF2": -1.03, "BEEF-vdW": -0.74}, {"member": "Al at 0.0 and 5.4 Å in Al₃Ti(110)", "note": "The state at 4.0 Å wasn't fully relaxed, and has a force of 0.05 eV/Å.", "rev-vdW-DF2": -1.36, "RPBE": -0.86, "r²SCAN+rVV10": -1.33}, {"member": "Al at 0.0 and 5.5 Å in γ-TiAl(110)", "rev-vdW-DF2": -1.51, "r²SCAN+rVV10": -1.53}, {"member": "Al at 0.0 and 5.7 Å in NiAl(100)", "note": "The clean slab may be a magnet, as its test with spin gave no usable energy. The state at 0.0 Å may be a magnet, as its test with spin gave no usable energy.", "rev-vdW-DF2": -0.5, "RPBE": -0.05}, {"member": "Al at 0.0 and 5.8 Å in RuAl(100)", "rev-vdW-DF2": -0.02, "r²SCAN+rVV10": 0.05}, {"member": "Co at 0.0 and 3.8 Å in CoSi₂(110)", "note": "At 0.0 Å the guest lies 1.0 Å off the site, beside or over the vacancy, rather than in it.", "rev-vdW-DF2": 1.75, "RPBE": 2.09, "BEEF-vdW": 1.88, "r²SCAN+rVV10": 1.76}, {"member": "Co at 0.0 and 4.0 Å in Co(0001)", "note": "At 0.0 Å the guest lies 0.9 Å off the site, beside or over the vacancy, rather than in it."}, {"member": "Co at 0.1 and 4.3 Å in CoSi(100)", "note": "At 0.1 Å the guest lies 1.4 Å off the site, beside or over the vacancy, rather than in it. The clean slab may be a magnet, as its test with spin gave no usable energy. The state at 3.0 Å isn't the lowest that was found. A structure with one of the film's atoms moved by over 1.5 Å lies 1.29 eV lower, in rev-vdW-DF2 on the structures' mesh, and such structures weren't sought for themselves.", "rev-vdW-DF2": 2.18, "RPBE": 2.58, "BEEF-vdW": 2.38, "r²SCAN+rVV10": 2.37}, {"member": "Co at 0.2 and 4.1 Å in CoAl(110)", "note": "At 0.2 Å the guest lies 1.2 Å off the site, beside or over the vacancy, rather than in it. The state at 2.1 Å isn't the lowest that was found. A structure with one of the film's atoms moved by over 1.5 Å lies 1.50 eV lower, in rev-vdW-DF2 on the structures' mesh, and such structures weren't sought for themselves.", "rev-vdW-DF2": 1.5, "RPBE": 1.83, "BEEF-vdW": 1.69, "r²SCAN+rVV10": 1.69}, {"member": "Co at 0.7 and 3.8 Å in CoSi₂(111)", "note": "At 0.7 Å the guest lies 2.1 Å off the site, beside or over the vacancy, rather than in it. The state at 3.8 Å isn't the lowest that was found. A structure with one of the film's atoms moved by over 1.5 Å lies 0.75 eV lower, in rev-vdW-DF2 on the structures' mesh, and such structures weren't sought for themselves.", "rev-vdW-DF2": 1.92, "RPBE": 2.29, "BEEF-vdW": 2.14, "r²SCAN+rVV10": 1.93}, {"member": "Cu at 0.0 and 3.7 Å in Cu(110)", "rev-vdW-DF2": -1.71, "RPBE": -1.33, "BEEF-vdW": -1.63, "r²SCAN+rVV10": -1.68}, {"member": "Cu at 0.0 and 4.1 Å in Cu(111)", "rev-vdW-DF2": -1.66, "RPBE": -1.28, "BEEF-vdW": -1.6, "r²SCAN+rVV10": -1.61}, {"member": "Cu at 0.0 and 5.4 Å in Cu(100)", "rev-vdW-DF2": -1.75, "RPBE": -1.37, "BEEF-vdW": -1.69, "r²SCAN+rVV10": -1.69}, {"member": "Cu at 1.0 and 3.5 Å in θ-CuAl₂(001)", "note": "At 1.0 Å the guest lies 2.1 Å off the site, beside or over the vacancy, rather than in it.", "BEEF-vdW": 0.0}, {"member": "Ir at 0.0 and 3.8 Å in Ir(100)", "rev-vdW-DF2": -1.43, "BEEF-vdW": -1.38, "r²SCAN+rVV10": -1.63}, {"member": "Ir at 0.0 and 4.4 Å in Ir(111)", "rev-vdW-DF2": -1.28, "r²SCAN+rVV10": -1.44}, {"member": "Ir at 0.0 and 4.6 Å in Ir(211)", "rev-vdW-DF2": -1.27, "BEEF-vdW": -1.21, "r²SCAN+rVV10": -1.45}, {"member": "Ir at 0.6 and 3.5 Å in IrSi(011)", "note": "At 0.6 Å the guest lies 1.7 Å off the site, beside or over the vacancy, rather than in it. The state at 3.5 Å has a whole plane of the film shifted sideways by 0.3 Å, so its energy may depend on the slab's size.", "BEEF-vdW": -0.02}, {"member": "Mo at 0.0 and 4.0 Å in Mo(321)", "note": "The state at 0.7 Å may be a magnet, as its test with spin gave no usable energy.", "BEEF-vdW": -0.92, "r²SCAN+rVV10": -1.16}, {"member": "Mo at 0.0 and 4.4 Å in Mo(110)", "rev-vdW-DF2": -1.1, "r²SCAN+rVV10": -1.19}, {"member": "Mo at 0.0 and 4.6 Å in Mo(100)"}, {"member": "Mo at 0.0 and 5.2 Å in Mo(111)"}, {"member": "Mo at 0.1 and 4.6 Å in tetragonal MoSi₂(110)", "note": "At 0.1 Å the guest lies 1.2 Å off the site, beside or over the vacancy, rather than in it.", "rev-vdW-DF2": 2.84, "RPBE": 3.41, "BEEF-vdW": 3.25, "r²SCAN+rVV10": 3.36}, {"member": "Mo at 0.6 and 4.1 Å in Mo₃Si(110)"}, {"member": "Mo at 1.1 and 5.0 Å in tetragonal MoSi₂(112)", "note": "The state at 3.1 Å isn't the lowest that was found. A structure with one of the film's atoms moved by over 1.5 Å lies 0.04 eV lower, in rev-vdW-DF2 on the structures' mesh, and such structures weren't sought for themselves.", "rev-vdW-DF2": 2.38, "RPBE": 2.91, "BEEF-vdW": 2.74, "r²SCAN+rVV10": 2.87}, {"member": "Mo at 1.2 and 4.6 Å in hexagonal MoSi₂(10-11)", "note": "At 1.2 Å the guest lies 1.4 Å off the site, beside or over the vacancy, rather than in it. The state at 2.4 Å isn't the lowest that was found. A structure with one of the film's atoms moved by over 1.5 Å lies 2.07 eV lower, in rev-vdW-DF2 on the structures' mesh, and such structures weren't sought for themselves.", "rev-vdW-DF2": 2.46, "RPBE": 2.96, "BEEF-vdW": 2.82, "r²SCAN+rVV10": 2.79}, {"member": "N at 0.0 and 4.3 Å in TiN(100)", "note": "At 0.0 Å the guest lies 1.8 Å off the site, beside or over the vacancy, rather than in it. The state at 0.0 Å may be a magnet, as its test with spin gave no usable energy. The state at 4.3 Å may be a magnet, as its test with spin gave no usable energy.", "rev-vdW-DF2": 8.56, "RPBE": 8.28, "BEEF-vdW": 8.53, "r²SCAN+rVV10": 9.15}, {"member": "N at 0.0 and 4.8 Å in ε-TaN(10-11)", "note": "At 0.0 Å the guest lies 1.9 Å off the site, beside or over the vacancy, rather than in it. The state at 0.0 Å isn't the lowest that was found. A structure with the guest over 2.4 Å from the site lies 0.22 eV lower, in rev-vdW-DF2 on the structures' mesh, and such structures weren't sought for themselves. The state at 2.4 Å isn't the lowest that was found. A structure with one of the film's atoms moved by over 1.5 Å lies 5.36 eV lower, in rev-vdW-DF2 on the structures' mesh, and such structures weren't sought for themselves. The state at 4.8 Å isn't the lowest that was found. A structure with one of the film's atoms moved by over 1.5 Å lies 1.57 eV lower, in rev-vdW-DF2 on the structures' mesh, and such structures weren't sought for themselves.", "rev-vdW-DF2": 8.65, "RPBE": 8.41, "BEEF-vdW": 8.65, "r²SCAN+rVV10": 9.15}, {"member": "Nb at 0.0 and 4.6 Å in Nb(110)", "rev-vdW-DF2": -2.26, "RPBE": -1.77, "BEEF-vdW": -2.06, "r²SCAN+rVV10": -2.48}, {"member": "Nb at 0.7 and 4.1 Å in NbSi₂(10-12)", "note": "At 0.7 Å the guest lies 0.9 Å off the site, beside or over the vacancy, rather than in it.", "rev-vdW-DF2": 2.07, "RPBE": 2.54, "BEEF-vdW": 2.37, "r²SCAN+rVV10": 2.37}, {"member": "Ni at 0.0 and 4.0 Å in Ni(111)", "rev-vdW-DF2": -1.72, "RPBE": -1.28, "BEEF-vdW": -1.62, "r²SCAN+rVV10": -1.57}, {"member": "Ni at 0.0 and 4.4 Å in δ-Ni₂Si(100)", "note": "At 0.0 Å the guest lies 0.9 Å off the site, beside or over the vacancy, rather than in it. The clean slab may be a magnet, as its test with spin gave no usable energy. The state at 3.8 Å has one of the film's atoms 1.4 Å off its site, so its energy includes that rearrangement."}, {"member": "Ni at 0.0 and 5.2 Å in Ni(100)", "rev-vdW-DF2": -1.84, "RPBE": -1.39, "BEEF-vdW": -1.73, "r²SCAN+rVV10": -1.66}, {"member": "Ni at 0.2 and 4.2 Å in NiAl(110)", "note": "At 0.2 Å the guest lies 1.2 Å off the site, beside or over the vacancy, rather than in it. The state at 2.1 Å isn't the lowest that was found. A structure with one of the film's atoms moved by over 1.5 Å lies 1.03 eV lower, in rev-vdW-DF2 on the structures' mesh, and such structures weren't sought for themselves.", "rev-vdW-DF2": 1.14, "RPBE": 1.49, "BEEF-vdW": 1.31, "r²SCAN+rVV10": 1.27}, {"member": "Ni at 0.3 and 4.0 Å in NiSi(111)", "note": "At 0.3 Å the guest lies 1.4 Å off the site, beside or over the vacancy, rather than in it. The state at 0.3 Å isn't the lowest that was found. A structure with the guest over 2.4 Å from the site lies 0.04 eV lower, in rev-vdW-DF2 on the structures' mesh, and such structures weren't sought for themselves. The state at 0.5 Å has one of the film's atoms 1.3 Å off its site, so its energy includes that rearrangement. The state at 4.0 Å isn't the lowest that was found. A structure with one of the film's atoms moved by over 1.5 Å lies 1.45 eV lower, in rev-vdW-DF2 on the structures' mesh, and such structures weren't sought for themselves.", "rev-vdW-DF2": 1.44, "RPBE": 1.8, "BEEF-vdW": 1.55, "r²SCAN+rVV10": 1.64}, {"member": "Ni at 0.7 and 3.8 Å in NiSi₂(111)", "note": "The state at 3.8 Å isn't the lowest that was found. A structure with one of the film's atoms moved by over 1.5 Å lies 1.19 eV lower, in rev-vdW-DF2 on the structures' mesh, and such structures weren't sought for themselves.", "rev-vdW-DF2": 2.7, "RPBE": 3.05, "BEEF-vdW": 2.86, "r²SCAN+rVV10": 3.53}, {"member": "Ni at 1.4 and 4.3 Å in NiAl(100)", "note": "At 1.4 Å the guest lies 1.0 Å off the site, beside or over the vacancy, rather than in it. The clean slab may be a magnet, as its test with spin gave no usable energy. The state at 1.4 Å isn't the lowest that was found. A structure with the guest over 2.4 Å from the site lies 1.98 eV lower, in rev-vdW-DF2 on the structures' mesh, and such structures weren't sought for themselves.", "rev-vdW-DF2": 1.05, "RPBE": 1.4, "BEEF-vdW": 1.21, "r²SCAN+rVV10": 1.21}, {"member": "Pd at 0.0 and 3.9 Å in Pd(100)", "rev-vdW-DF2": -4.02, "RPBE": -3.58, "BEEF-vdW": -3.98, "r²SCAN+rVV10": -4.19}, {"member": "Pd at 0.0 and 4.5 Å in Pd(111)", "rev-vdW-DF2": -4.03, "RPBE": -3.6, "BEEF-vdW": -4.0, "r²SCAN+rVV10": -4.22}, {"member": "Pt at 0.0 and 4.6 Å in Pt(111)", "rev-vdW-DF2": -3.43, "RPBE": -3.0, "BEEF-vdW": -3.42, "r²SCAN+rVV10": -3.72}, {"member": "Rh at 0.0 and 3.7 Å in Rh(100)", "rev-vdW-DF2": -2.24, "RPBE": -1.86, "BEEF-vdW": -2.25, "r²SCAN+rVV10": -2.39}, {"member": "Rh at 0.0 and 4.3 Å in Rh(111)", "rev-vdW-DF2": -2.14, "RPBE": -1.75, "BEEF-vdW": -2.17, "r²SCAN+rVV10": -2.28}, {"member": "Rh at 0.0 and 4.5 Å in Rh(211)", "rev-vdW-DF2": -2.14, "RPBE": -1.75, "BEEF-vdW": -2.17, "r²SCAN+rVV10": -2.28}, {"member": "Rh at 0.0 and 5.2 Å in Rh(110)", "rev-vdW-DF2": -2.27, "RPBE": -1.89, "BEEF-vdW": -2.32, "r²SCAN+rVV10": -2.45}, {"member": "Rh at 0.2 and 4.3 Å in RhAl(110)", "note": "At 0.2 Å the guest lies 1.0 Å off the site, beside or over the vacancy, rather than in it. The state at 2.3 Å isn't the lowest that was found. A structure with one of the film's atoms moved by over 1.5 Å lies 1.09 eV lower, in rev-vdW-DF2 on the structures' mesh, and such structures weren't sought for themselves.", "rev-vdW-DF2": 1.84, "RPBE": 2.24, "BEEF-vdW": 2.02, "r²SCAN+rVV10": 2.05}, {"member": "Rh at 0.5 and 3.3 Å in MnP-type RhSi(011)", "note": "At 0.5 Å the guest lies 1.6 Å off the site, beside or over the vacancy, rather than in it. The state at 3.3 Å has a whole plane of the film shifted sideways by 0.3 Å, so its energy may depend on the slab's size.", "RPBE": 1.03, "BEEF-vdW": 0.8}, {"member": "Ru at 0.0 and 3.9 Å in Ru(10-15)", "rev-vdW-DF2": -1.15, "RPBE": -0.73, "BEEF-vdW": -1.1, "r²SCAN+rVV10": -1.26}, {"member": "Ru at 0.0 and 4.2 Å in Ru(0001)", "rev-vdW-DF2": -1.02, "RPBE": -0.6, "r²SCAN+rVV10": -1.11}, {"member": "Ru at 0.0 and 4.4 Å in Ru(10-11)", "rev-vdW-DF2": -1.01, "RPBE": -0.6, "r²SCAN+rVV10": -1.11}, {"member": "Ru at 0.0 and 4.6 Å in Ru(10-10)"}, {"member": "Ru at 0.2 and 4.2 Å in CsCl-type RuSi(110)", "note": "At 0.2 Å the guest lies 1.2 Å off the site, beside or over the vacancy, rather than in it.", "rev-vdW-DF2": 2.22, "RPBE": 2.71, "BEEF-vdW": 2.5, "r²SCAN+rVV10": 2.76}, {"member": "Ru at 1.3 and 4.3 Å in RuAl(100)"}, {"member": "Sc at 0.0 and 4.8 Å in ScSi(010)", "note": "At 0.0 Å the guest lies 0.8 Å off the site, beside or over the vacancy, rather than in it. The state at 0.0 Å may be a magnet, as its test with spin gave no usable energy. The state at 2.6 Å may be a magnet, as its test with spin gave no usable energy."}, {"member": "Sc at 0.2 and 4.9 Å in Al₃Sc(111)", "note": "At 0.2 Å the guest lies 0.9 Å off the site, beside or over the vacancy, rather than in it.", "rev-vdW-DF2": 1.34, "RPBE": 1.6, "BEEF-vdW": 1.52, "r²SCAN+rVV10": 1.6}, {"member": "Si at 0.0 and 3.2 Å in Mo₃Si(110)", "rev-vdW-DF2": -0.07, "r²SCAN+rVV10": -0.01}, {"member": "Si at 0.0 and 3.8 Å in CoSi₂(110)", "BEEF-vdW": -0.02, "r²SCAN+rVV10": 0.0}, {"member": "Si at 0.0 and 4.1 Å in NbSi₂(10-12)", "note": "The state at 1.9 Å wasn't fully relaxed, and has a force of 0.03 eV/Å.", "RPBE": 0.3, "BEEF-vdW": 0.06, "r²SCAN+rVV10": -0.2}, {"member": "Si at 0.0 and 4.2 Å in CsCl-type RuSi(110)", "rev-vdW-DF2": 0.07}, {"member": "Si at 0.0 and 4.2 Å in MnP-type RhSi(011)", "rev-vdW-DF2": -0.05, "BEEF-vdW": 0.09, "r²SCAN+rVV10": 0.06}, {"member": "Si at 0.0 and 4.2 Å in TaSi₂(10-12)", "RPBE": 0.4, "r²SCAN+rVV10": -0.07}, {"member": "Si at 0.0 and 4.4 Å in C54-TiSi₂(111)", "RPBE": 0.04}, {"member": "Si at 0.0 and 4.4 Å in CoSi(100)", "note": "The clean slab may be a magnet, as its test with spin gave no usable energy.", "rev-vdW-DF2": 0.5, "RPBE": 1.0}, {"member": "Si at 0.0 and 4.4 Å in tetragonal MoSi₂(112)", "rev-vdW-DF2": 0.06}, {"member": "Si at 0.0 and 4.4 Å in tetragonal WSi₂(112)", "note": "The state at 2.5 Å isn't the lowest that was found. A structure with one of the film's atoms moved by over 1.5 Å lies 1.74 eV lower, in rev-vdW-DF2 on the structures' mesh, and such structures weren't sought for themselves."}, {"member": "Si at 0.0 and 4.5 Å in IrSi(011)", "note": "The state at 1.5 Å isn't the lowest that was found. A structure with the guest over 2.4 Å from the site lies 0.11 eV lower, in rev-vdW-DF2 on the structures' mesh, and such structures weren't sought for themselves. The state at 4.5 Å has a whole plane of the film shifted sideways by 0.4 Å, so its energy may depend on the slab's size.", "rev-vdW-DF2": -0.09, "BEEF-vdW": 0.2, "r²SCAN+rVV10": 0.07}, {"member": "Si at 0.0 and 4.5 Å in tetragonal MoSi₂(110)", "note": "At 0.0 Å the guest lies 0.9 Å off the site, beside or over the vacancy, rather than in it.", "r²SCAN+rVV10": 0.3}, {"member": "Si at 0.0 and 4.6 Å in NiSi₂(111)", "note": "The state at 1.4 Å isn't the lowest that was found. A structure with the guest over 2.4 Å from the site lies 0.41 eV lower, in rev-vdW-DF2 on the structures' mesh, and such structures weren't sought for themselves.", "rev-vdW-DF2": -1.24, "RPBE": -0.74, "BEEF-vdW": -1.05, "r²SCAN+rVV10": -1.15}, {"member": "Si at 0.0 and 4.9 Å in NiSi(111)", "BEEF-vdW": -0.7}, {"member": "Si at 0.0 and 5.0 Å in NiSi(010)", "note": "The state at 1.6 Å isn't the lowest that was found. A structure with one of the film's atoms moved by over 1.5 Å lies 0.88 eV lower, in rev-vdW-DF2 on the structures' mesh, and such structures weren't sought for themselves.", "rev-vdW-DF2": -0.7}, {"member": "Si at 0.0 and 5.0 Å in TiSi(210)"}, {"member": "Si at 0.0 and 5.1 Å in PtSi(011)", "rev-vdW-DF2": -1.45, "BEEF-vdW": -1.34, "r²SCAN+rVV10": -1.51}, {"member": "Si at 0.0 and 5.1 Å in Ti₅Si₃(0001)", "note": "At 0.0 Å the guest lies 0.8 Å off the site, beside or over the vacancy, rather than in it. The state at 5.1 Å may be a magnet, as its test with spin gave no usable energy."}, {"member": "Si at 0.0 and 6.1 Å in CoSi₂(111)", "note": "The state at 1.5 Å isn't the lowest that was found. A structure with the guest over 2.4 Å from the site lies 0.64 eV lower, in rev-vdW-DF2 on the structures' mesh, and such structures weren't sought for themselves.", "BEEF-vdW": 0.07, "r²SCAN+rVV10": 0.08}, {"member": "Si at 0.6 and 3.5 Å in δ-Ni₂Si(100)", "note": "At 0.6 Å the guest lies 0.9 Å off the site, beside or over the vacancy, rather than in it. The clean slab may be a magnet, as its test with spin gave no usable energy. The state at 0.6 Å may be a magnet, as its test with spin gave no usable energy.", "BEEF-vdW": -0.04, "r²SCAN+rVV10": 0.03}, {"member": "Ta at 0.0 and 4.6 Å in Ta(110)", "rev-vdW-DF2": -1.86, "RPBE": -1.39, "BEEF-vdW": -1.65, "r²SCAN+rVV10": -2.08}, {"member": "Ta at 0.6 and 3.7 Å in ε-TaN(10-11)", "note": "At 0.6 Å the guest lies 1.1 Å off the site, beside or over the vacancy, rather than in it. The state at 0.9 Å has one of the film's atoms 1.4 Å off its site, so its energy includes that rearrangement. The state at 3.7 Å isn't the lowest that was found. A structure with one of the film's atoms moved by over 1.5 Å lies 0.60 eV lower, in rev-vdW-DF2 on the structures' mesh, and such structures weren't sought for themselves.", "rev-vdW-DF2": 3.13, "RPBE": 3.32, "BEEF-vdW": 3.01, "r²SCAN+rVV10": 3.08}, {"member": "Ta at 0.8 and 4.2 Å in TaSi₂(10-12)", "note": "At 0.8 Å the guest lies 1.6 Å off the site, beside or over the vacancy, rather than in it.", "rev-vdW-DF2": 2.29, "RPBE": 2.75, "BEEF-vdW": 2.62, "r²SCAN+rVV10": 2.63}, {"member": "Ta at 1.3 and 4.0 Å in Al₃Ta(110)", "note": "At 1.3 Å the guest lies 2.1 Å off the site, beside or over the vacancy, rather than in it.", "BEEF-vdW": 0.7}, {"member": "Ti at 0.0 and 4.6 Å in C54-TiSi₂(131)", "rev-vdW-DF2": 1.67, "RPBE": 2.03, "BEEF-vdW": 1.94, "r²SCAN+rVV10": 1.87}, {"member": "Ti at 0.2 and 4.2 Å in TiN(100)", "note": "At 0.2 Å the guest lies 1.5 Å off the site, beside or over the vacancy, rather than in it. The state at 0.2 Å may be a magnet, as its test with spin gave no usable energy.", "rev-vdW-DF2": 4.18, "RPBE": 4.28, "BEEF-vdW": 4.01, "r²SCAN+rVV10": 4.01}, {"member": "Ti at 0.2 and 5.1 Å in Ti₅Si₃(0001)", "BEEF-vdW": -0.06}, {"member": "Ti at 0.4 and 5.1 Å in TiSi(210)", "rev-vdW-DF2": 1.95, "RPBE": 2.31, "BEEF-vdW": 2.14, "r²SCAN+rVV10": 2.16}, {"member": "Ti at 1.0 and 4.7 Å in C54-TiSi₂(111)", "note": "At 1.0 Å the guest lies 2.3 Å off the site, beside or over the vacancy, rather than in it.", "rev-vdW-DF2": 2.12, "RPBE": 2.49, "BEEF-vdW": 2.38, "r²SCAN+rVV10": 2.36}, {"member": "Ti at 1.3 and 4.0 Å in Al₃Ti(110)", "note": "At 1.3 Å the guest lies 1.4 Å off the site, beside or over the vacancy, rather than in it. The state at 1.3 Å wasn't fully relaxed, and has a force of 0.03 eV/Å.", "rev-vdW-DF2": 0.04}, {"member": "Ti at 1.3 and 4.2 Å in γ-TiAl(110)", "rev-vdW-DF2": -1.16, "RPBE": -0.71, "BEEF-vdW": -0.9, "r²SCAN+rVV10": -1.15}, {"member": "W at 0.0 and 4.4 Å in W(110)", "BEEF-vdW": 0.04}, {"member": "W at 0.0 and 4.6 Å in W(100)"}, {"member": "W at 1.2 and 5.1 Å in tetragonal WSi₂(112)", "note": "The state at 3.1 Å isn't the lowest that was found. A structure with one of the film's atoms moved by over 1.5 Å lies 0.07 eV lower, in rev-vdW-DF2 on the structures' mesh, and such structures weren't sought for themselves.", "rev-vdW-DF2": 1.93, "RPBE": 2.44, "BEEF-vdW": 2.28, "r²SCAN+rVV10": 2.34}]}, {"quantity": "the energy at the outer site over that at the inner, in eV", "methods_and_checks": ["Plane-wave PAW DFT in VASP 6.6.1, with its usual datasets at 450 eV. rev-vdW-DF2 made the structures, from the proposals of the learned potential PET-MAD. RPBE, BEEF-vdW and r²SCAN+rVV10 are single points on those, with all lengths scaled to each one's own lattice. The face is an ideal one, in a small cell with no other defect, and energies are electronic unless they say otherwise. The outer site is that element's outermost, and the inner one the deepest that was calculated on the same sublattice, each with its depth under the face's outermost atoms. B, C, N, O, P, S, the halogens, Ga, As, In and Sb are counted from their hydrides less H2, H from H2, Mn from its free atom, and the rest from their solids. Our check against measurements, mostly quoted ones, had only lone atoms in pure metals, with no halogen and only two on a lattice site. It added the interstitials' zero-point energies. For the deepest H's energy against the enthalpy of solution in the bulk, in 14 cases (H), rev-vdW-DF2 was off by a mean 0.11 eV (24% of their mean size), and by 21% in the changes between them, which met our mark. The first figure is 42% in RPBE, 52% in BEEF-vdW and 23% in r²SCAN+rVV10. For the face's state against the deepest, beside the enthalpy of segregation, in 15 cases (C, S, Si and H), rev-vdW-DF2 was off by a mean 0.29 eV (23% of their mean size), and by 56% in the changes between them, which missed our mark. The first figure is 25% in RPBE, 25% in BEEF-vdW and 30% in r²SCAN+rVV10. Those on a lattice site were off by 0.70 eV (50%) and 0.75 eV (79%), against measurements that we had marked beforehand as weak."], "members": [{"member": "Al at 0.0 and 4.1 Å in CoAl(110)", "note": "The state at 2.1 Å may be a magnet, as its test with spin gave no usable energy.", "rev-vdW-DF2": -1.68, "RPBE": -1.72, "BEEF-vdW": -1.77, "r²SCAN+rVV10": -1.83}, {"member": "Al at 0.0 and 4.2 Å in NiAl(110)", "rev-vdW-DF2": -1.23, "RPBE": -1.3, "BEEF-vdW": -1.35, "r²SCAN+rVV10": -1.29}, {"member": "Al at 0.0 and 4.2 Å in RuAl(110)", "rev-vdW-DF2": -1.39, "RPBE": -1.43, "BEEF-vdW": -1.45, "r²SCAN+rVV10": -1.41}, {"member": "Al at 0.0 and 4.3 Å in RhAl(110)", "rev-vdW-DF2": -1.63, "RPBE": -1.67, "BEEF-vdW": -1.68, "r²SCAN+rVV10": -1.69}, {"member": "Al at 0.0 and 4.7 Å in Al(111)", "BEEF-vdW": -0.93}, {"member": "Al at 0.0 and 4.7 Å in θ-CuAl₂(001)", "rev-vdW-DF2": -0.74, "RPBE": -0.83, "BEEF-vdW": -0.88}, {"member": "Al at 0.0 and 4.9 Å in Al₃Sc(111)", "rev-vdW-DF2": -0.59, "BEEF-vdW": -0.74, "r²SCAN+rVV10": -0.59}, {"member": "Al at 0.0 and 5.3 Å in Al₃Ta(110)", "rev-vdW-DF2": -0.92, "RPBE": -1.03, "BEEF-vdW": -1.09}, {"member": "Al at 0.0 and 5.4 Å in Al₃Ti(110)", "note": "The state at 4.0 Å wasn't fully relaxed, and has a force of 0.05 eV/Å.", "BEEF-vdW": -0.93, "r²SCAN+rVV10": -0.8}, {"member": "Al at 0.0 and 5.5 Å in γ-TiAl(110)"}, {"member": "Al at 0.0 and 5.7 Å in NiAl(100)", "note": "The clean slab may be a magnet, as its test with spin gave no usable energy. The state at 0.0 Å may be a magnet, as its test with spin gave no usable energy.", "rev-vdW-DF2": -1.52, "RPBE": -1.62, "BEEF-vdW": -1.71, "r²SCAN+rVV10": -1.53}, {"member": "Al at 0.0 and 5.8 Å in RuAl(100)", "rev-vdW-DF2": -1.29, "RPBE": -1.35, "BEEF-vdW": -1.41, "r²SCAN+rVV10": -1.28}, {"member": "Co at 0.0 and 3.8 Å in CoSi₂(110)", "note": "At 0.0 Å the guest lies 1.0 Å off the site, beside or over the vacancy, rather than in it.", "rev-vdW-DF2": -3.21, "RPBE": -3.02, "BEEF-vdW": -3.17, "r²SCAN+rVV10": -3.31}, {"member": "Co at 0.0 and 4.0 Å in Co(0001)", "note": "At 0.0 Å the guest lies 0.9 Å off the site, beside or over the vacancy, rather than in it.", "rev-vdW-DF2": -2.05, "RPBE": -1.91, "BEEF-vdW": -1.96, "r²SCAN+rVV10": -2.11}, {"member": "Co at 0.1 and 4.3 Å in CoSi(100)", "note": "At 0.1 Å the guest lies 1.4 Å off the site, beside or over the vacancy, rather than in it. The clean slab may be a magnet, as its test with spin gave no usable energy. The state at 3.0 Å isn't the lowest that was found. A structure with one of the film's atoms moved by over 1.5 Å lies 1.29 eV lower, in rev-vdW-DF2 on the structures' mesh, and such structures weren't sought for themselves.", "rev-vdW-DF2": -3.91, "RPBE": -3.81, "BEEF-vdW": -3.98, "r²SCAN+rVV10": -4.07}, {"member": "Co at 0.2 and 4.1 Å in CoAl(110)", "note": "At 0.2 Å the guest lies 1.2 Å off the site, beside or over the vacancy, rather than in it. The state at 2.1 Å isn't the lowest that was found. A structure with one of the film's atoms moved by over 1.5 Å lies 1.50 eV lower, in rev-vdW-DF2 on the structures' mesh, and such structures weren't sought for themselves.", "rev-vdW-DF2": -3.69, "RPBE": -3.6, "BEEF-vdW": -3.71, "r²SCAN+rVV10": -3.97}, {"member": "Co at 0.7 and 3.8 Å in CoSi₂(111)", "note": "At 0.7 Å the guest lies 2.1 Å off the site, beside or over the vacancy, rather than in it. The state at 3.8 Å isn't the lowest that was found. A structure with one of the film's atoms moved by over 1.5 Å lies 0.75 eV lower, in rev-vdW-DF2 on the structures' mesh, and such structures weren't sought for themselves.", "rev-vdW-DF2": -2.71, "RPBE": -2.7, "BEEF-vdW": -2.89, "r²SCAN+rVV10": -2.77}, {"member": "Cu at 0.0 and 3.7 Å in Cu(110)", "BEEF-vdW": -1.08, "r²SCAN+rVV10": -1.31}, {"member": "Cu at 0.0 and 4.1 Å in Cu(111)", "rev-vdW-DF2": -1.16, "RPBE": -1.03, "BEEF-vdW": -1.01, "r²SCAN+rVV10": -1.29}, {"member": "Cu at 0.0 and 5.4 Å in Cu(100)", "rev-vdW-DF2": -1.09, "BEEF-vdW": -0.93}, {"member": "Cu at 1.0 and 3.5 Å in θ-CuAl₂(001)", "note": "At 1.0 Å the guest lies 2.1 Å off the site, beside or over the vacancy, rather than in it.", "rev-vdW-DF2": -1.15, "RPBE": -1.23, "BEEF-vdW": -1.25, "r²SCAN+rVV10": -1.32}, {"member": "Ir at 0.0 and 3.8 Å in Ir(100)", "rev-vdW-DF2": -2.26, "RPBE": -2.11, "BEEF-vdW": -2.11, "r²SCAN+rVV10": -2.17}, {"member": "Ir at 0.0 and 4.4 Å in Ir(111)", "rev-vdW-DF2": -2.15, "RPBE": -2.04, "BEEF-vdW": -2.01, "r²SCAN+rVV10": -2.13}, {"member": "Ir at 0.0 and 4.6 Å in Ir(211)", "rev-vdW-DF2": -2.83, "RPBE": -2.65, "BEEF-vdW": -2.65, "r²SCAN+rVV10": -2.75}, {"member": "Ir at 0.6 and 3.5 Å in IrSi(011)", "note": "At 0.6 Å the guest lies 1.7 Å off the site, beside or over the vacancy, rather than in it. The state at 3.5 Å has a whole plane of the film shifted sideways by 0.3 Å, so its energy may depend on the slab's size.", "rev-vdW-DF2": -1.48, "RPBE": -1.36, "BEEF-vdW": -1.48, "r²SCAN+rVV10": -1.26}, {"member": "Mo at 0.0 and 4.0 Å in Mo(321)", "note": "The state at 0.7 Å may be a magnet, as its test with spin gave no usable energy.", "rev-vdW-DF2": -2.41, "RPBE": -2.37, "BEEF-vdW": -2.4, "r²SCAN+rVV10": -2.41}, {"member": "Mo at 0.0 and 4.4 Å in Mo(110)", "rev-vdW-DF2": -2.19, "RPBE": -2.13, "BEEF-vdW": -2.15, "r²SCAN+rVV10": -2.16}, {"member": "Mo at 0.0 and 4.6 Å in Mo(100)", "rev-vdW-DF2": -3.03, "RPBE": -2.96, "BEEF-vdW": -3.0, "r²SCAN+rVV10": -2.95}, {"member": "Mo at 0.0 and 5.2 Å in Mo(111)", "rev-vdW-DF2": -2.8, "RPBE": -2.72, "BEEF-vdW": -2.78, "r²SCAN+rVV10": -2.77}, {"member": "Mo at 0.1 and 4.6 Å in tetragonal MoSi₂(110)", "note": "At 0.1 Å the guest lies 1.2 Å off the site, beside or over the vacancy, rather than in it.", "rev-vdW-DF2": -3.65, "RPBE": -3.66, "BEEF-vdW": -3.76, "r²SCAN+rVV10": -3.71}, {"member": "Mo at 0.6 and 4.1 Å in Mo₃Si(110)", "rev-vdW-DF2": -2.13, "RPBE": -2.07, "BEEF-vdW": -2.1, "r²SCAN+rVV10": -2.11}, {"member": "Mo at 1.2 and 4.6 Å in hexagonal MoSi₂(10-11)", "note": "At 1.2 Å the guest lies 1.4 Å off the site, beside or over the vacancy, rather than in it. The state at 2.4 Å isn't the lowest that was found. A structure with one of the film's atoms moved by over 1.5 Å lies 2.07 eV lower, in rev-vdW-DF2 on the structures' mesh, and such structures weren't sought for themselves.", "rev-vdW-DF2": -3.19, "RPBE": -3.17, "BEEF-vdW": -3.28, "r²SCAN+rVV10": -3.3}, {"member": "N at 0.0 and 4.3 Å in TiN(100)", "note": "At 0.0 Å the guest lies 1.8 Å off the site, beside or over the vacancy, rather than in it. The state at 0.0 Å may be a magnet, as its test with spin gave no usable energy. The state at 4.3 Å may be a magnet, as its test with spin gave no usable energy.", "rev-vdW-DF2": -8.19, "RPBE": -8.09, "BEEF-vdW": -8.31, "r²SCAN+rVV10": -8.57}, {"member": "N at 0.0 and 4.8 Å in ε-TaN(10-11)", "note": "At 0.0 Å the guest lies 1.9 Å off the site, beside or over the vacancy, rather than in it. The state at 0.0 Å isn't the lowest that was found. A structure with the guest over 2.4 Å from the site lies 0.22 eV lower, in rev-vdW-DF2 on the structures' mesh, and such structures weren't sought for themselves. The state at 2.4 Å isn't the lowest that was found. A structure with one of the film's atoms moved by over 1.5 Å lies 5.36 eV lower, in rev-vdW-DF2 on the structures' mesh, and such structures weren't sought for themselves. The state at 4.8 Å isn't the lowest that was found. A structure with one of the film's atoms moved by over 1.5 Å lies 1.57 eV lower, in rev-vdW-DF2 on the structures' mesh, and such structures weren't sought for themselves.", "rev-vdW-DF2": -8.96, "RPBE": -8.66, "BEEF-vdW": -8.99, "r²SCAN+rVV10": -9.32}, {"member": "Nb at 0.0 and 4.6 Å in Nb(110)", "rev-vdW-DF2": -0.86, "RPBE": -0.9, "BEEF-vdW": -0.92}, {"member": "Nb at 0.7 and 4.1 Å in NbSi₂(10-12)", "note": "At 0.7 Å the guest lies 0.9 Å off the site, beside or over the vacancy, rather than in it.", "rev-vdW-DF2": -2.8, "RPBE": -2.8, "BEEF-vdW": -2.99, "r²SCAN+rVV10": -2.93}, {"member": "Ni at 0.0 and 4.0 Å in Ni(111)", "rev-vdW-DF2": -1.63, "RPBE": -1.48, "BEEF-vdW": -1.48, "r²SCAN+rVV10": -1.63}, {"member": "Ni at 0.0 and 4.4 Å in δ-Ni₂Si(100)", "note": "At 0.0 Å the guest lies 0.9 Å off the site, beside or over the vacancy, rather than in it. The clean slab may be a magnet, as its test with spin gave no usable energy. The state at 3.8 Å has one of the film's atoms 1.4 Å off its site, so its energy includes that rearrangement.", "rev-vdW-DF2": -2.88, "RPBE": -2.77, "BEEF-vdW": -2.93, "r²SCAN+rVV10": -3.02}, {"member": "Ni at 0.0 and 5.2 Å in Ni(100)", "rev-vdW-DF2": -1.7, "RPBE": -1.55, "BEEF-vdW": -1.56, "r²SCAN+rVV10": -1.9}, {"member": "Ni at 0.2 and 4.2 Å in NiAl(110)", "note": "At 0.2 Å the guest lies 1.2 Å off the site, beside or over the vacancy, rather than in it. The state at 2.1 Å isn't the lowest that was found. A structure with one of the film's atoms moved by over 1.5 Å lies 1.03 eV lower, in rev-vdW-DF2 on the structures' mesh, and such structures weren't sought for themselves.", "rev-vdW-DF2": -2.94, "RPBE": -2.87, "BEEF-vdW": -2.94, "r²SCAN+rVV10": -3.08}, {"member": "Ni at 0.3 and 4.0 Å in NiSi(111)", "note": "At 0.3 Å the guest lies 1.4 Å off the site, beside or over the vacancy, rather than in it. The state at 0.3 Å isn't the lowest that was found. A structure with the guest over 2.4 Å from the site lies 0.04 eV lower, in rev-vdW-DF2 on the structures' mesh, and such structures weren't sought for themselves. The state at 0.5 Å has one of the film's atoms 1.3 Å off its site, so its energy includes that rearrangement. The state at 4.0 Å isn't the lowest that was found. A structure with one of the film's atoms moved by over 1.5 Å lies 1.45 eV lower, in rev-vdW-DF2 on the structures' mesh, and such structures weren't sought for themselves.", "rev-vdW-DF2": -2.65, "RPBE": -2.63, "BEEF-vdW": -2.73, "r²SCAN+rVV10": -2.79}, {"member": "Ni at 1.4 and 4.3 Å in NiAl(100)", "note": "At 1.4 Å the guest lies 1.0 Å off the site, beside or over the vacancy, rather than in it. The clean slab may be a magnet, as its test with spin gave no usable energy. The state at 1.4 Å isn't the lowest that was found. A structure with the guest over 2.4 Å from the site lies 1.98 eV lower, in rev-vdW-DF2 on the structures' mesh, and such structures weren't sought for themselves.", "rev-vdW-DF2": -0.8}, {"member": "Pd at 0.0 and 3.9 Å in Pd(100)", "BEEF-vdW": -0.09}, {"member": "Pd at 0.0 and 4.5 Å in Pd(111)"}, {"member": "Pt at 0.0 and 4.6 Å in Pt(111)", "rev-vdW-DF2": -0.74, "RPBE": -0.59}, {"member": "Rh at 0.0 and 3.7 Å in Rh(100)", "rev-vdW-DF2": -1.6, "RPBE": -1.4, "BEEF-vdW": -1.37, "r²SCAN+rVV10": -1.58}, {"member": "Rh at 0.0 and 4.3 Å in Rh(111)", "rev-vdW-DF2": -1.57, "RPBE": -1.39, "BEEF-vdW": -1.35, "r²SCAN+rVV10": -1.55}, {"member": "Rh at 0.0 and 4.5 Å in Rh(211)", "rev-vdW-DF2": -2.01, "RPBE": -1.76, "BEEF-vdW": -1.73, "r²SCAN+rVV10": -1.97}, {"member": "Rh at 0.0 and 5.2 Å in Rh(110)", "rev-vdW-DF2": -1.79, "RPBE": -1.54, "BEEF-vdW": -1.5, "r²SCAN+rVV10": -1.73}, {"member": "Rh at 0.2 and 4.3 Å in RhAl(110)", "note": "At 0.2 Å the guest lies 1.0 Å off the site, beside or over the vacancy, rather than in it. The state at 2.3 Å isn't the lowest that was found. A structure with one of the film's atoms moved by over 1.5 Å lies 1.09 eV lower, in rev-vdW-DF2 on the structures' mesh, and such structures weren't sought for themselves.", "rev-vdW-DF2": -3.01, "RPBE": -2.93, "BEEF-vdW": -2.96, "r²SCAN+rVV10": -3.13}, {"member": "Rh at 0.5 and 3.3 Å in MnP-type RhSi(011)", "note": "At 0.5 Å the guest lies 1.6 Å off the site, beside or over the vacancy, rather than in it. The state at 3.3 Å has a whole plane of the film shifted sideways by 0.3 Å, so its energy may depend on the slab's size.", "rev-vdW-DF2": -1.41, "RPBE": -1.3, "BEEF-vdW": -1.42, "r²SCAN+rVV10": -1.24}, {"member": "Ru at 0.0 and 3.9 Å in Ru(10-15)", "rev-vdW-DF2": -2.78, "RPBE": -2.59, "BEEF-vdW": -2.6, "r²SCAN+rVV10": -2.79}, {"member": "Ru at 0.0 and 4.2 Å in Ru(0001)", "rev-vdW-DF2": -2.5, "RPBE": -2.36, "BEEF-vdW": -2.34, "r²SCAN+rVV10": -2.54}, {"member": "Ru at 0.0 and 4.4 Å in Ru(10-11)", "rev-vdW-DF2": -2.57, "RPBE": -2.41, "BEEF-vdW": -2.39, "r²SCAN+rVV10": -2.58}, {"member": "Ru at 0.0 and 4.6 Å in Ru(10-10)", "rev-vdW-DF2": -2.57, "RPBE": -2.38, "BEEF-vdW": -2.39, "r²SCAN+rVV10": -2.56}, {"member": "Ru at 0.2 and 4.2 Å in CsCl-type RuSi(110)", "note": "At 0.2 Å the guest lies 1.2 Å off the site, beside or over the vacancy, rather than in it.", "rev-vdW-DF2": -3.31, "RPBE": -3.28, "BEEF-vdW": -3.3, "r²SCAN+rVV10": -3.54}, {"member": "Ru at 1.3 and 4.3 Å in RuAl(100)", "rev-vdW-DF2": 1.08, "RPBE": 1.15, "BEEF-vdW": 1.17, "r²SCAN+rVV10": 1.37}, {"member": "Sc at 0.0 and 4.8 Å in ScSi(010)", "note": "At 0.0 Å the guest lies 0.8 Å off the site, beside or over the vacancy, rather than in it. The state at 0.0 Å may be a magnet, as its test with spin gave no usable energy. The state at 2.6 Å may be a magnet, as its test with spin gave no usable energy.", "RPBE": -1.14, "BEEF-vdW": -1.14, "r²SCAN+rVV10": -1.0}, {"member": "Sc at 0.2 and 4.9 Å in Al₃Sc(111)", "note": "At 0.2 Å the guest lies 0.9 Å off the site, beside or over the vacancy, rather than in it.", "rev-vdW-DF2": -2.0, "RPBE": -1.92, "BEEF-vdW": -2.08, "r²SCAN+rVV10": -2.1}, {"member": "Si at 0.0 and 3.2 Å in Mo₃Si(110)", "rev-vdW-DF2": -1.3, "RPBE": -1.37, "BEEF-vdW": -1.46, "r²SCAN+rVV10": -1.26}, {"member": "Si at 0.0 and 3.8 Å in CoSi₂(110)", "rev-vdW-DF2": -1.65, "RPBE": -1.67, "BEEF-vdW": -1.78, "r²SCAN+rVV10": -1.73}, {"member": "Si at 0.0 and 4.1 Å in NbSi₂(10-12)", "note": "The state at 1.9 Å wasn't fully relaxed, and has a force of 0.03 eV/Å.", "rev-vdW-DF2": -1.35, "RPBE": -1.44, "BEEF-vdW": -1.54, "r²SCAN+rVV10": -1.26}, {"member": "Si at 0.0 and 4.2 Å in CsCl-type RuSi(110)", "rev-vdW-DF2": -2.19, "RPBE": -2.28, "BEEF-vdW": -2.29, "r²SCAN+rVV10": -2.24}, {"member": "Si at 0.0 and 4.2 Å in MnP-type RhSi(011)", "rev-vdW-DF2": -1.58, "RPBE": -1.6, "BEEF-vdW": -1.69, "r²SCAN+rVV10": -1.63}, {"member": "Si at 0.0 and 4.2 Å in TaSi₂(10-12)", "rev-vdW-DF2": -1.49, "RPBE": -1.59, "BEEF-vdW": -1.7, "r²SCAN+rVV10": -1.44}, {"member": "Si at 0.0 and 4.4 Å in C54-TiSi₂(111)", "rev-vdW-DF2": -1.63, "RPBE": -1.7, "BEEF-vdW": -1.86, "r²SCAN+rVV10": -1.54}, {"member": "Si at 0.0 and 4.4 Å in CoSi(100)", "note": "The clean slab may be a magnet, as its test with spin gave no usable energy.", "rev-vdW-DF2": -1.91, "RPBE": -1.96, "BEEF-vdW": -2.07, "r²SCAN+rVV10": -2.02}, {"member": "Si at 0.0 and 4.4 Å in tetragonal MoSi₂(112)", "rev-vdW-DF2": -2.29, "RPBE": -2.41, "BEEF-vdW": -2.52, "r²SCAN+rVV10": -2.3}, {"member": "Si at 0.0 and 4.4 Å in tetragonal WSi₂(112)", "note": "The state at 2.5 Å isn't the lowest that was found. A structure with one of the film's atoms moved by over 1.5 Å lies 1.74 eV lower, in rev-vdW-DF2 on the structures' mesh, and such structures weren't sought for themselves.", "rev-vdW-DF2": -2.51, "RPBE": -2.65, "BEEF-vdW": -2.78, "r²SCAN+rVV10": -2.54}, {"member": "Si at 0.0 and 4.5 Å in IrSi(011)", "note": "The state at 1.5 Å isn't the lowest that was found. A structure with the guest over 2.4 Å from the site lies 0.11 eV lower, in rev-vdW-DF2 on the structures' mesh, and such structures weren't sought for themselves. The state at 4.5 Å has a whole plane of the film shifted sideways by 0.4 Å, so its energy may depend on the slab's size.", "rev-vdW-DF2": -1.4, "RPBE": -1.42, "BEEF-vdW": -1.63, "r²SCAN+rVV10": -1.49}, {"member": "Si at 0.0 and 4.5 Å in tetragonal MoSi₂(110)", "note": "At 0.0 Å the guest lies 0.9 Å off the site, beside or over the vacancy, rather than in it.", "rev-vdW-DF2": -1.94, "RPBE": -2.01, "BEEF-vdW": -2.12, "r²SCAN+rVV10": -1.95}, {"member": "Si at 0.0 and 4.6 Å in NiSi₂(111)", "note": "The state at 1.4 Å isn't the lowest that was found. A structure with the guest over 2.4 Å from the site lies 0.41 eV lower, in rev-vdW-DF2 on the structures' mesh, and such structures weren't sought for themselves.", "rev-vdW-DF2": -1.02, "BEEF-vdW": -1.16, "r²SCAN+rVV10": -1.0}, {"member": "Si at 0.0 and 4.9 Å in NiSi(111)", "rev-vdW-DF2": -1.25, "RPBE": -1.28, "BEEF-vdW": -1.35, "r²SCAN+rVV10": -1.21}, {"member": "Si at 0.0 and 5.0 Å in NiSi(010)", "note": "The state at 1.6 Å isn't the lowest that was found. A structure with one of the film's atoms moved by over 1.5 Å lies 0.88 eV lower, in rev-vdW-DF2 on the structures' mesh, and such structures weren't sought for themselves.", "rev-vdW-DF2": -1.65, "RPBE": -1.72, "BEEF-vdW": -1.82, "r²SCAN+rVV10": -1.72}, {"member": "Si at 0.0 and 5.0 Å in TiSi(210)", "rev-vdW-DF2": -1.24, "RPBE": -1.32, "BEEF-vdW": -1.45, "r²SCAN+rVV10": -1.24}, {"member": "Si at 0.0 and 5.1 Å in PtSi(011)", "RPBE": -1.04, "BEEF-vdW": -1.15, "r²SCAN+rVV10": -0.92}, {"member": "Si at 0.0 and 5.1 Å in Ti₅Si₃(0001)", "note": "At 0.0 Å the guest lies 0.8 Å off the site, beside or over the vacancy, rather than in it. The state at 5.1 Å may be a magnet, as its test with spin gave no usable energy.", "rev-vdW-DF2": -1.16, "RPBE": -1.17, "BEEF-vdW": -1.37, "r²SCAN+rVV10": -1.05}, {"member": "Si at 0.0 and 6.1 Å in CoSi₂(111)", "note": "The state at 1.5 Å isn't the lowest that was found. A structure with the guest over 2.4 Å from the site lies 0.64 eV lower, in rev-vdW-DF2 on the structures' mesh, and such structures weren't sought for themselves.", "rev-vdW-DF2": -1.64, "RPBE": -1.7, "BEEF-vdW": -1.83, "r²SCAN+rVV10": -1.73}, {"member": "Si at 0.6 and 3.5 Å in δ-Ni₂Si(100)", "note": "At 0.6 Å the guest lies 0.9 Å off the site, beside or over the vacancy, rather than in it. The clean slab may be a magnet, as its test with spin gave no usable energy. The state at 0.6 Å may be a magnet, as its test with spin gave no usable energy.", "rev-vdW-DF2": -1.0, "RPBE": -1.02, "BEEF-vdW": -1.08}, {"member": "Ta at 0.0 and 4.6 Å in Ta(110)", "rev-vdW-DF2": -1.11, "BEEF-vdW": -1.18, "r²SCAN+rVV10": -1.09}, {"member": "Ta at 0.6 and 3.7 Å in ε-TaN(10-11)", "note": "At 0.6 Å the guest lies 1.1 Å off the site, beside or over the vacancy, rather than in it. The state at 0.9 Å has one of the film's atoms 1.4 Å off its site, so its energy includes that rearrangement. The state at 3.7 Å isn't the lowest that was found. A structure with one of the film's atoms moved by over 1.5 Å lies 0.60 eV lower, in rev-vdW-DF2 on the structures' mesh, and such structures weren't sought for themselves.", "rev-vdW-DF2": -4.0, "RPBE": -3.93, "BEEF-vdW": -4.09, "r²SCAN+rVV10": -3.81}, {"member": "Ta at 0.8 and 4.2 Å in TaSi₂(10-12)", "note": "At 0.8 Å the guest lies 1.6 Å off the site, beside or over the vacancy, rather than in it.", "rev-vdW-DF2": -2.92, "RPBE": -2.94, "BEEF-vdW": -3.13, "r²SCAN+rVV10": -3.02}, {"member": "Ta at 1.3 and 4.0 Å in Al₃Ta(110)", "note": "At 1.3 Å the guest lies 2.1 Å off the site, beside or over the vacancy, rather than in it.", "RPBE": -1.08, "BEEF-vdW": -1.12, "r²SCAN+rVV10": -1.15}, {"member": "Ti at 0.0 and 4.6 Å in C54-TiSi₂(131)", "rev-vdW-DF2": -2.77, "RPBE": -2.66, "BEEF-vdW": -2.85, "r²SCAN+rVV10": -2.69}, {"member": "Ti at 0.2 and 4.2 Å in TiN(100)", "note": "At 0.2 Å the guest lies 1.5 Å off the site, beside or over the vacancy, rather than in it. The state at 0.2 Å may be a magnet, as its test with spin gave no usable energy.", "rev-vdW-DF2": -2.9, "RPBE": -2.9, "BEEF-vdW": -3.01, "r²SCAN+rVV10": -2.79}, {"member": "Ti at 0.2 and 5.1 Å in Ti₅Si₃(0001)", "rev-vdW-DF2": -1.63, "RPBE": -1.59, "BEEF-vdW": -1.63, "r²SCAN+rVV10": -1.68}, {"member": "Ti at 0.4 and 5.1 Å in TiSi(210)", "rev-vdW-DF2": -2.48, "RPBE": -2.38, "BEEF-vdW": -2.48, "r²SCAN+rVV10": -2.5}, {"member": "Ti at 1.0 and 4.7 Å in C54-TiSi₂(111)", "note": "At 1.0 Å the guest lies 2.3 Å off the site, beside or over the vacancy, rather than in it.", "rev-vdW-DF2": -2.12, "RPBE": -2.2, "BEEF-vdW": -2.34, "r²SCAN+rVV10": -2.09}, {"member": "Ti at 1.3 and 4.0 Å in Al₃Ti(110)", "note": "At 1.3 Å the guest lies 1.4 Å off the site, beside or over the vacancy, rather than in it. The state at 1.3 Å wasn't fully relaxed, and has a force of 0.03 eV/Å."}, {"member": "Ti at 1.3 and 4.2 Å in γ-TiAl(110)", "RPBE": -0.66, "BEEF-vdW": -0.69, "r²SCAN+rVV10": -0.59}, {"member": "W at 0.0 and 4.4 Å in W(110)", "rev-vdW-DF2": -2.81, "RPBE": -2.78, "BEEF-vdW": -2.84, "r²SCAN+rVV10": -2.83}, {"member": "W at 0.0 and 4.6 Å in W(100)", "rev-vdW-DF2": -3.76, "RPBE": -3.69, "BEEF-vdW": -3.78, "r²SCAN+rVV10": -3.63}]}]}